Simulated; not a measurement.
{"formula": "Yb2Pd3AuSi4", "space_group": "P-4m2", "property": "optical response and colour of a metal", "method": {"name": "r²SCAN", "program": "dft", "known_error": "In our tests on 21 metals, its reflectance near 633 nm missed the measured one by 4 percentage points in the median, but by 19 to 28 in copper, TiN and AuAl₂, and in an earlier test by 38 in VN."}, "notes": ["The spectrum is that of independent particles, without local fields or spin–orbit coupling. The free electrons' damping isn't calculated, but taken as 0.1 eV. The transitions between bands are smeared by 0.1 eV, and their lifetimes, which would smooth peaks and dips, are left out.", "A reflectance is a flat surface's at normal incidence, and the colour is that of its mirror reflection in daylight. They and ε are means over polarisations. The film is free-standing and has that mean ε, and the sunlight is AM1.5G. The sphere is far smaller than the wavelength, and a value for a range is a mean over photon energy. The dip is the lowest clear local minimum from 390 to 750 nm, and its place is only rough.", "Correlation, which makes the electrons of a narrow f band heavier, is left out, so the real plasma energies are probably lower. r²SCAN misplaces the f levels of Yb, so the transitions from or to them are unreliable.", "The lowest plasmon is taken as the first energy at which ε₁ rises through zero with an ε₂ under 2, or under 5 if that zero is sharp. The strongest peak of energy loss can lie far higher. Over 8 eV ε₁ often grazes zero, so the plasmon can be many eV wide, and another zero could have counted. Its energy hasn't been tested against measurement.", "The remaining notes are on the crystal's structure and ground state.", "r²SCAN binds trivalent Yb too weakly, by about 0.6 eV for each Yb atom beyond its usual error, and divalent YbCl₂ by 0.4, in our tests against measurement. It also puts Yb's filled 4f levels too high, which narrows the gap of a compound of divalent Yb or closes it."], "caution": "The crystal's structure or ground state is in some doubt; see the notes after the results.", "values": {"unscreened_plasma_energy_of_free_electrons_eV": 4.23, "least_unscreened_plasma_energy_over_polarisations_eV": 4.11, "polarisation_of_plasmon_and_onset": "none, as they are those of the mean ε", "lowest_plasmon_eV": 16.02, "interband_onset_eV": null, "reflectance_percent": {"450 nm": 43, "550 nm": 53, "633 nm": 60, "650 nm": 60}, "permittivity_at_633_nm": {"ε1": -6.8, "ε2": 12}, "dip_in_reflectance": {"wavelength_nm": 400, "reflectance_percent": 32}, "interband_ε2": {"0.5 eV": 77, "0.75 eV": 55, "1 eV": 31, "1.25 eV": 23, "1.5 eV": 18, "2 eV": 11, "3 eV": 6.6, "5 eV": 7.0}, "plasmonic_quality_−ε1/ε2_at_633_nm": 0.58, "colour_CIELAB": {"L*": 78, "a*": 3, "b*": 12, "C*": 12}, "sunlight_absorbed_by_an_opaque_piece_percent": 38, "daylight_through_a_10_nm_film_percent": 42, "width_of_hyperbolic_range_eV": 0.0, "absorption_of_a_small_sphere_in_water_um2_per_um3": {"400 to 700 nm": 28, "700 to 1350 nm": 5.6}, "mean_interband_ε2_from_800_to_2500_nm": 38}, "structure": {"cell": {"a": 4.181, "c": 9.916}, "sites": [["Yb", "2g", 0, 0.5, 0.2483], ["Pd", "1a", 0, 0, 0], ["Pd", "1b", 0.5, 0.5, 0], ["Pd", "1c", 0.5, 0.5, 0.5], ["Au", "1d", 0, 0, 0.5], ["Si", "2g", 0, 0.5, 0.6382], ["Si", "2g", 0, 0.5, 0.8718]], "relaxed_in": "r²SCAN", "starting_structure": "a guess, made by putting other elements into another crystal's structure, and relaxing or resizing it with learned potentials"}, "ground_state": {"method": "r²SCAN", "program": "dft", "energy_above_hull_meV_per_atom": 0, "magnetic_order": "none"}, "notes_on_the_results": {"notes": ["The free electrons' plasma energy is 4.23 eV (4.3 across c and 4.1 along c). The mean ε₁ first rises through zero at 2.85 eV, but with an ε₂ of 6.8 that is too damped to count as a plasmon. The lowest zero that is sharp, or has little loss, is the plasmon at 16.02 eV.", "Up to 8 eV, the mean ε₂ of the transitions between bands has a local peak of 9.1 at 3.4 eV. It is already over 1 at 0.3 eV, the lowest energy that is looked at, so no onset is given. A clear window, in which it stays under 1 just above the plasmon, is looked for only where the plasmon lies under 5 eV.", "At 633 nm, by axis, ε is −4.3 + 12i across c and −12 + 11i along c. Depending on the polarisation, it reflects 54% across c and 71% along c, a contrast of 17 points.", "Between 0.5 and 5 eV, a small sphere of it in water absorbs with its most prominent peak at 2.84 eV, where its cross-section for each volume is 43 μm² per μm³ and ε is −2.7 + 4.0i for the polarisation that absorbs most. By 5 eV that cross-section has risen further, to 60. The sphere's plasmon needs ε₁ near −3.5 and a small ε₂.", "From 7.02 eV to 8 eV, the highest that is looked at, ε₁ is negative for one polarisation and positive for another, and that is the widest of several such stretches. But to count as hyperbolic it has to be larger in size than ε₂ in both, and no such range is 0.05 eV wide. Within that stretch it comes nearest at 7.76 eV, where ε is 0.21 + 4.8i across c and −0.97 + 4.9i along c.", "The remaining notes are on the crystal's structure and ground state.", "Spin–orbit coupling takes the ground state's density of states at the Fermi level from 0.64 to 1.25 per eV per atom. So large a change may come from a sharp peak, and is then unreliable."]}, "run_times": {"this_property": ["r²SCAN single point with independent-particle optics (10 atoms, 384 k-points, 192-point k-mesh for the optics, 149 bands, k·p interpolation between the k-points): 2.3 min on 4 vCPUs (Intel Xeon)."]}}